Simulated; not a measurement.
{"formula": "Bi3O4F", "space_group": "C2/m", "property": "relaxed structure and formation energy", "method": {"name": "r²SCAN+rVV10", "program": "dft", "known_error": "On layered crystals in our tests, it missed measured formation enthalpies by 0.08 eV per atom and volumes by 1.9% on average. Its competing phases and elements may have used any of our builds. Put on one zero, their energies agreed within 0.13 meV per atom in nine of ten, but about one magnetic run in fifty ended in another state."}, "notes": ["A learned potential took the relaxation's first steps, and DFT finished it. No distortion of lower symmetry was looked for, except any that an order of spins or orbitals brings, so the crystal may be unstable against one.", "The values with spin–orbit coupling rest on a further run, with no atom moved. All the others leave it out. In our tests on four compounds of Pb, formation energies lay 0.12 eV per atom below measured enthalpies on average without the coupling, and 0.03 below with it.", "The hull is built from a list of measured and predicted phases of these elements, in the same method. Most of those were relaxed by a learned potential and then loosely by DFT, which in a few left the potential's cell as it was.", "Without spin–orbit coupling, which lowers free atoms of Tl, Pb, Bi and Po, the cohesive energy is too high.", "A label such as Bi1 counts that element's sites, in the structure's order.", "The formation energy is relative to rhombohedral Bi, O₂ molecules and F₂ molecules.", "Without spin–orbit coupling, a wide gap in r²SCAN+rVV10 of an oxide of Bi is typically within about 10% of the measured edge of absorption.", "With spin–orbit coupling a gap in r²SCAN+rVV10 is usually too narrow, so it needn't be nearer the real one than the gap without."], "values": {"formation_energy_eV_per_atom": -1.487, "energy_above_hull_meV_per_atom": 109, "cohesive_energy_eV_per_atom": 3.98, "band_gap_eV": 2.46, "gap_is_direct": false, "least_direct_gap_eV": 2.51, "density_g_per_cm3": 9.03, "volume_Å3_per_atom": 16.31, "magnetic_order": "none", "formation_energy_with_spin_orbit_eV_per_atom": -1.327, "band_gap_with_spin_orbit_eV": 2.25, "least_direct_gap_with_spin_orbit_eV": 2.29, "dimensions_of_bonding": 2, "is_polar": false, "nearest_neighbours_Å": {"Bi–O": 2.11, "Bi–F": 2.5}, "neighbours": {"Bi1": "3 O (1 at 2.11 and 2 at 2.19 Å), 2 F at 2.50 Å and 6 Bi at 3.41 to 3.57 Å", "Bi2": "5 O (1 at 2.15, 2 at 2.23 and 2 at 2.57 Å) and 2 F at 2.94 Å", "Bi3": "8 O (3 at 2.16 to 2.25, 3 at 2.62 and 2 at 3.02 Å)", "O1 and O4": "3 Bi at 2.11 to 2.25 Å", "O2": "5 Bi (1 at 2.15, 2 at 2.57 and 2 at 2.62 Å)", "O3": "5 Bi (2 at 2.19, 1 at 2.62 and 2 at 3.02 Å, the nearest two 106° apart)", "F": "4 Bi (2 at 2.50 and 2 at 2.94 Å, the nearest two 89° apart)"}, "lowest_mixture_of_other_formulas": [{"formula": "Bi2O3", "space_group": "P2_1/c", "share_of_atoms": 0.625, "formation_energy_eV_per_atom": -1.346, "structure_is_from": "the Materials Project"}, {"formula": "BiOF", "space_group": "P4/nmm", "share_of_atoms": 0.375, "formation_energy_eV_per_atom": -2.012, "structure_is_from": "the Materials Project"}], "energy_above_that_mixture_meV_per_atom": 109}, "structure": {"cell": {"a": 16.541, "b": 3.508, "c": 9.847, "beta": 114}, "sites": [["Bi", "4i", 0.0896, 0, 0.4562], ["Bi", "4i", 0.141, 0, 0.9105], ["Bi", "4i", 0.3063, 0, 0.7458], ["O", "4i", 0.109, 0, 0.2571], ["O", "4i", 0.2543, 0, 0.1205], ["O", "4i", 0.3238, 0, 0.4931], ["O", "4i", 0.3907, 0, 0.9805], ["F", "4i", 0.4763, 0, 0.3272]], "relaxed_in": "r²SCAN+rVV10", "before_relaxation": {"source": "a calculated one from the Materials Project", "space_group": "C2/m", "cell": {"a": 17.47, "b": 3.54, "c": 10.031, "beta": 113.81}, "sites": [["Bi", "4i", 0.0859, 0, 0.4416], ["Bi", "4i", 0.147, 0, 0.9143], ["Bi", "4i", 0.3023, 0, 0.7427], ["O", "4i", 0.1156, 0, 0.2543], ["O", "4i", 0.2565, 0, 0.1231], ["O", "4i", 0.3295, 0, 0.4961], ["O", "4i", 0.3827, 0, 0.9763], ["F", "4i", 0.475, 0, 0.3206]]}}, "notes_on_the_results": {"notes": ["Through its 3 O and 2 F, Bi1 shares edges with 6 Bi, and corners with 4 Bi (Bi–O/F–Bi 147 to 160°). Through its 5 O and 2 F, Bi2 shares faces with 2 Bi, edges with 6 Bi, and corners with 4 Bi. Through its 8 O, Bi3 shares faces with 2 Bi, edges with 8 Bi, and corners with 4 Bi.", "The strongest bonds, judged by their lengths, form layers, and the shortest contact between those is Bi–F at 2.94 Å.", "Another structure of this formula, one from the Materials Project in space group P2/c, lies 77 meV per atom below the crystal. That structure has a formation energy of −1.563 eV per atom and 17.4 Å³ per atom, and is listed with 16 atoms in its primitive cell. On its own mesh of k-points, that structure's gap is 2.9 eV in r²SCAN+rVV10.", "No moments survive from a start with parallel spins.", "The band gap is indirect, from a point near k = (0.15, 0, 0.14) to a point near k = (0.53, 0, −0.2). At their nearest, the two edges' k-points lie 0.22 Å⁻¹ apart. The least direct gap lies at a point near k = (0.38, 0, −0.09). Here k is in the reciprocal axes of the conventional cell."]}, "run_times": {"relaxation_and_ground_state": ["The learned potential PET-MAD, first guess at the structure, which DFT may not use (16 atoms): 9 s on 4 vCPUs (AMD EPYC).", "r²SCAN+rVV10 single point (16 atoms, 40 k-points, spin-polarised): 12 s on 16 vCPUs (Intel Xeon).", "r²SCAN+rVV10 single point (16 atoms, 24 k-points): 14 s on 4 vCPUs (Intel Xeon).", "r²SCAN+rVV10 relaxation, 2 runs (16 atoms): 15 s (40 k-points, 12 steps) and 17 s (144 k-points, 2 steps) on 16 vCPUs (Intel Xeon).", "r²SCAN+rVV10 single point with band energies, 2 runs (16 atoms, 40 k-points): 4 s (bands at 21 k-points) and 16 s (bands at 99 k-points) on 16 vCPUs.", "r²SCAN+rVV10 single point with band energies (16 atoms, 40 k-points, bands at 10 k-points): 20 s on 4 vCPUs (Intel Xeon).", "r²SCAN+rVV10+SOC single point with band energies, 2 runs (16 atoms, 24 k-points): 15 s (bands at 12 k-points) and 26 s (with a search for the band edges over many further k-points) on 16 vCPUs (Intel Xeon).", "Together these used 31 vCPU-minutes."]}}